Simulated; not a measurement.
{"formula": "Ce2UNpN6", "space_group": "P2_1/c", "property": "band gap", "method": {"name": "HSE06, without phonons or spin–orbit coupling", "program": "dft", "known_error": "We have no test on such magnets, and in our tests on four magnetic dioxides of actinides HSE06 missed the measured gap by 0.3 eV on average."}, "notes": ["HSE06 with spin–orbit coupling isn't set up here for magnets.", "Spin–orbit coupling, which is left out, splits a partly filled f shell, and may change this gap markedly.", "The remaining notes are on the crystal's structure and ground state.", "r²SCAN leaves the 4f electron of trivalent Ce at the Fermi level, which can make an insulator a metal. A partly filled 4f shell has several states in r²SCAN, and a calculation can end in one that is up to 0.1 eV per atom above the lowest.", "A partly filled 5f shell has several states in r²SCAN, and a calculation can end in one that is up to 0.1 eV per atom above the lowest, with another gap and another ranking of the magnetic orders. In our tests, r²SCAN's volumes for metals with moments on uranium, plutonium or americium ran from 6% too small to 15% too large. In our tests against measurement, r²SCAN bound U₂N₃ too strongly, by 0.12 to 0.15 eV per atom, though it had UN's formation energy right.", "The ground state's moments on neptunium are the spins alone, without the orbital moments that spin–orbit coupling brings. The real moments on neptunium, and their order, may be quite different, and in many such metals they vanish.", "DFT can miss strong correlation in the 5f bands of uranium and neptunium, so the real states at the Fermi level may be quite different.", "r²SCAN can give a metal moments that are too large, or that the real one lacks, and can choose the wrong order."], "caution": "The crystal's structure or ground state is in some doubt; see the notes after the results.", "structure": {"cell": {"a": 5.851, "b": 5.992, "c": 10.219, "beta": 124.9}, "sites": [["Ce", "4e", 0.2606, 0.0472, 0.75], ["U", "2a", 0, 0, 0], ["Np", "2d", 0.5, 0, 0.5], ["N", "4e", 0.1451, 0.0349, 0.2514], ["N", "4e", 0.2695, 0.6942, 0.0545], ["N", "4e", 0.3424, 0.1949, 0.055]], "relaxed_in": "r²SCAN", "starting_structure": "a calculated one from the Alexandria database"}, "values": {"band_gap_eV": 1.04, "gap_type": "direct", "valence_top_at": "Γ", "conduction_bottom_at": "Γ", "least_direct_gap_eV": 1.04, "band_gap_with_spin_orbit_eV": null}, "ground_state": {"method": "r²SCAN", "program": "dft", "energy_above_hull_meV_per_atom": 10, "band_gap_eV": 0.0, "band_gap_with_spin_orbit_eV": 0.0, "magnetic_order": "ferromagnetic"}, "notes_on_the_results": {"notes": ["Both edges belong to the majority spin.", "The structure was relaxed as a metal's, since r²SCAN leaves it no gap.", "The remaining notes are on the crystal's structure and ground state.", "Spin–orbit coupling takes the ground state's density of states at the Fermi level from 0.26 to 0.51 per eV per atom. So large a change may come from a sharp peak, and is then unreliable."]}, "run_times": {"this_property": ["HSE06 single point with band energies (20 atoms, 60 k-points, bands at 15 k-points, spin-polarised): 19 min on 16 vCPUs (AMD EPYC).", "HSE06 single point with band energies (20 atoms, 60 k-points, bands at 15 k-points, spin-polarised): 11 min on 32 vCPUs (AMD EPYC).", "PBEsol+U single point, 2 runs (20 atoms, 8 k-points, spin-polarised): 50 to 53 s each on 4 vCPUs (Intel Xeon).", "PBEsol+U search for the lowest filling of the orbitals (20 atoms, 8 k-points, spin-polarised, light settings): 2.0 min on 4 vCPUs (Intel Xeon).", "Together these used 11 vCPU-hours."]}}